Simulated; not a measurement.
{"title": "Infrared bands of the groups that end 4H-SiC(0001), with one H on each top Si atom", "sort": "a face's ending", "surface": "4H-SiC(0001), with one H on each top Si atom", "series": [{"series": "faces that are ended with H", "what_changes": "the surface", "here": "4H-SiC(0001), with one H on each top Si atom"}], "method": {"structures": "The slab was cut from the bulk crystal, with 4 bilayers and an H-capped back. The lowest bilayer and its H are held. It ends on a hexagonally stacked bilayer, which is one of this polytype's two sorts of terrace. r²SCAN+rVV10 in our DFT code relaxed the slab. The periodic cell is 10.65 by 10.65 Å at 120°, with about 10 Å of vacuum along z. For this record each method relaxed all but the 36 held atoms again, in that same cell, by our quasi-Newton optimiser on VASP's forces, to 0.015 eV/Å unless a doubt says otherwise.", "dft": "Plane-wave PAW DFT in VASP 6.6.1, with a cutoff of 520 eV, the Γ point alone, Gaussian smearing of 0.01 eV, a dipole correction, and no spin unless a note says so. A value is r²SCAN+rVV10's unless it names another method.", "vibrations": "Each method's force constants are from central differences of its forces, at ±0.03 Å, or ±0.015 Å for an H on C, N, O, F or another H. Only the atoms whose positions are listed move: the top's ending groups, and usually the atoms that hold them. The others are held in place, and atoms that a translation of the slab relates share their constants.", "bands": "A band gathers nearby modes with one assignment, and gives their summed intensity and their mean wavenumber, weighted by the intensities of r²SCAN+rVV10's modes. Another method's modes, and those with every moving H replaced by D, are matched by overlap, and left out where that is poor. Modes under 300 cm⁻¹ aren't given, nor the slab's own, nor most that are dark because like groups move out of phase. A band's coupling is the kinetic energy that the held neighbours would have as free masses, as a share of its own. It's stated from 4%, where the band is less sure, and the band is left out from 8%, or from 30% for a ligand's own motion. Some that are given still lie among the slab's own phonons, and would mix with them.", "assignments": "Our code makes the assignments, by each bond's share of the potential energy and the bends' kinetic energies. Shares are rough for bends, and for bonds in a ring or a bridge, so a name with a share under half is unsure too. “On” lists a group's bonded neighbours, and a dash says nothing of a bond's order. A force constant is the Cartesian one between the bond's two atoms, along the bond, and not a valence one.", "intensities": "An intensity is the usual double-harmonic one, per mole of cells, for only the named directions of the field. The normal one is from the slope of the whole cell's dipole, so it includes the slab's screening, and is that for a field in the vacuum. That slope is found from the forces in fields of ±0.1 V/Å. The in-plane one sums both directions, from PBEsol's Born charges by perturbation theory, with no dipole correction. These are rough on so few k-points, and what their sum misses zero by is taken off the slab's own heavy atoms. ", "anharmonicity": "“With anharmonicity” is an estimate for stretches of H, which takes each bond as a Morse oscillator whose exponent is from DFT's forces at ±0.06 Å, with one exponent for all of a carbon's H. It's rough for hydrogen-bonded groups."}, "known_errors": ["Against 31 measured bands of groups on semiconductors, r²SCAN+rVV10's wavenumbers (with anharmonicity for stretches of H, and otherwise harmonic) are a median 0.6% off, or 12 cm⁻¹, with 12 too high. 30 are within 6%, and the worst is 7% off. Of 23 differences of 20 cm⁻¹ or more between like bands, 23 have the right sign, and their median error is 30%. That passed our marks, which were a median of 2.5%, nine in ten within 6%, four signs in five, and differences to 50%.", "Intensities weren't checked on surfaces. In 21 measured bands of 8 small gases, r²SCAN+rVV10's are a median 18% off, and lie between 0.7 and 1.6 times the measured ones, which are themselves unsure by 10 to 20%.", "On 10 structures, letting one more shell of atoms move moved the bands above 1200 cm⁻¹ by a median of under 0.1% (at most 0.9%), and moved or split the lower ones by a median 0.7% (at most 7.4%). The former's intensities of over 10 km/mol changed by a median of under 1% (at most 87%).", "On 10 structures, a cutoff of 800 eV with finer grids (or on a metal a finer k-mesh and semicore shells) moved the bands above 1200 cm⁻¹ by a median 0.4% (at most 0.9%), and moved or split the lower ones by a median 0.2% (at most 2.1%). The former's intensities of over 10 km/mol changed by a median 3% (at most 25%).", "Wavenumbers are unscaled, and are for this one structure at rest, with its periodic images moving in phase. Overtones, Fermi resonances, line widths, temperature, other conformers and sites, and coupling to groups that are held are all left out."], "on_this_surface": {"moving_atoms": "Si₁₂H₁₂", "modes_given": "36 of 72", "bands": [{"assignment": "Si–H stretch of SiH on three C", "at": "Si85 Si86 Si87 Si88 Si89 Si90 Si91 Si92 Si93 Si94 Si95 Si96", "modes": 12, "harmonic_per_cm": {"r²SCAN+rVV10": 2204, "rev-vdW-DF2": 2133, "PBEsol": 2131}, "range_per_cm": [2172, 2204], "with_anharmonicity_per_cm": 2128, "harmonic_with_D_per_cm": 1588, "normal_intensity_km_per_mol": {"r²SCAN+rVV10": 200, "rev-vdW-DF2": 180, "PBEsol": 150}, "in_plane_intensity_km_per_mol": {"PBEsol": 0.0}, "bond_Å": {"r²SCAN+rVV10": 1.49, "rev-vdW-DF2": 1.502, "PBEsol": 1.505}, "force_constant_eV_per_Å2": 15.8}, {"assignment": "bend of SiH on three C", "at": "Si85 Si86 Si87 Si88 Si89 Si90 Si91 Si92 Si93 Si94 Si95 Si96", "modes": 24, "harmonic_per_cm": {"r²SCAN+rVV10": 770, "rev-vdW-DF2": 740, "PBEsol": 724}, "range_per_cm": [768, 827], "harmonic_with_D_per_cm": 559, "normal_intensity_km_per_mol": {"r²SCAN+rVV10": 0.0, "rev-vdW-DF2": 0.0, "PBEsol": 0.0}, "in_plane_intensity_km_per_mol": {"PBEsol": 7200}}], "agreement": "rev-vdW-DF2's wavenumbers lie a mean 3.6% below r²SCAN+rVV10's. PBEsol's wavenumbers lie a mean 4.6% below r²SCAN+rVV10's.", "positions_Å": "Si85 -2.66 4.61 14.02; Si86 -2.66 7.69 14.02; Si87 0.00 0.00 14.02; Si88 0.00 3.07 14.02; Si89 0.00 6.15 14.02; Si90 -2.66 10.76 14.02; Si91 2.66 4.61 14.02; Si92 2.66 7.69 14.02; Si93 0.00 9.22 14.02; Si94 0.00 12.30 14.02; Si95 5.33 6.15 14.02; Si96 -2.66 1.54 14.02; H109 -2.66 4.61 15.51; H110 -2.66 7.69 15.51; H111 0.00 0.00 15.51; H112 0.00 3.07 15.51; H113 0.00 6.15 15.51; H114 -2.66 10.76 15.51; H115 2.66 4.61 15.51; H116 2.66 7.69 15.51; H117 0.00 9.22 15.51; H118 0.00 12.30 15.51; H119 5.33 6.15 15.51; H120 -2.66 1.54 15.51"}, "run_times": ["r²SCAN+rVV10 relaxation in VASP, after a rough warm-up in PBEsol (120 atoms): 754 s on 16 vCPUs (Intel Xeon).", "r²SCAN+rVV10 force constants and dipole derivatives by finite differences in VASP, after a rough warm-up in PBEsol (120 atoms): 4,723 s on 16 vCPUs (AMD EPYC).", "r²SCAN+rVV10 forces in two fields along the normal in VASP, after a rough warm-up in PBEsol (120 atoms): 755 s on 16 vCPUs (AMD EPYC).", "rev-vdW-DF2 relaxation in VASP, after a rough warm-up in PBEsol (120 atoms): 674 s on 16 vCPUs (AMD EPYC).", "rev-vdW-DF2 force constants and dipole derivatives by finite differences in VASP, after a rough warm-up in PBEsol (120 atoms): 1,111 s on 16 vCPUs (Intel Xeon).", "rev-vdW-DF2 forces in two fields along the normal in VASP, after a rough warm-up in PBEsol (120 atoms): 286 s on 16 vCPUs (AMD EPYC).", "PBEsol relaxation in VASP, after a rough warm-up in PBEsol (120 atoms): 231 s on 16 vCPUs (AMD EPYC).", "PBEsol force constants and dipole derivatives by finite differences in VASP, after a rough warm-up in PBEsol (120 atoms): 579 s on 16 vCPUs (AMD EPYC).", "PBEsol Born charges by perturbation theory in VASP, after a rough warm-up in PBEsol (120 atoms): 1,104 s on 16 vCPUs (Intel Xeon).", "PBEsol forces in two fields along the normal in VASP, after a rough warm-up in PBEsol (120 atoms): 277 s on 16 vCPUs (AMD EPYC)."]}